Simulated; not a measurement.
{"formula": "CaAlPO", "space_group": "Pmc2_1", "property": "band gap under pressure", "method": {"name": "r²SCAN, from cells of slightly less and more volume with the shape and atoms relaxed, at 0 K", "program": "dft", "known_error": "In our tests of r²SCAN on nine mostly stiff crystals without moments, the gap's dE/d ln V was on average 1.0 eV from the measured one and its dE/dP 7 meV per GPa, though a soft crystal's error per GPa can be many times that."}, "notes": ["The remaining notes are on the crystal's structure and ground state.", "The gap in r²SCAN is typically 20 to 30% too narrow, by our tests."], "caution": "Some of these results are doubtful; see the notes after them.", "values": {"gap_slope_with_pressure_meV_per_GPa": 28.7, "gap_slope_with_log_volume_eV": -2.17, "least_direct_gap_slope_with_log_volume_eV": -0.38, "hydrostatic_bulk_modulus_GPa": 75.9}, "structure": {"cell": {"a": 3.979, "b": 6.786, "c": 5.634}, "sites": [["Ca", "2a", 0, 0.2122, 0], ["Al", "2b", 0.5, 0.3822, 0.4027], ["P", "2a", 0, 0.2164, 0.5012], ["O", "2b", 0.5, 0.3919, 0.0744]], "relaxed_in": "r²SCAN", "starting_structure": "a calculated one from the Open Quantum Materials Database"}, "ground_state": {"method": "r²SCAN", "program": "dft", "energy_above_hull_meV_per_atom": 69, "band_gap_eV": 2.45, "magnetic_order": "none"}, "notes_on_the_results": {"notes": ["With 2% less and more volume (steps of 0.02 in ln V), and the shape and atoms relaxed, the pressure changes by +1.59 and −1.45 GPa, which is a bulk modulus of 75.9 GPa. Each 1% of volume changes a by 0.29%, b by 0.46% and c by 0.25%.", "The r²SCAN gap changes by +41 meV when squeezed and by −46 meV when stretched, so dE/d ln V is −2.17 eV and dE/dP is 28.7 meV per GPa.", "The least direct gap changes by +7 meV when squeezed and by −8 meV when stretched, so its dE/d ln V is −0.38 eV and its dE/dP is 5.0 meV per GPa.", "In this method a strain lowers the structure's energy, so it is mechanically unstable, and these results are for it with its symmetry kept.", "A slope of under 1 eV in the volume is within the method's error, so even its sign is unsure."]}, "run_times": {"this_property": ["r²SCAN relaxation in a fixed cell, 8 runs (8 atoms, 240 k-points): from 5 s (2 steps) to 17 s (4 steps) on 16 vCPUs, summing to 90 s.", "r²SCAN single point with band energies, 3 runs (8 atoms, 60 k-points, bands at 59 k-points): 12 s each on 4 vCPUs (Intel Xeon), summing to 36 s.", "Together these used 26 vCPU-minutes."]}}